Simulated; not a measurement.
{"formula": "Hf3GeO8", "space_group": "I-42m", "property": "point defect", "of": {"defect": "Sb on Ge's site"}, "method": {"name": "r²SCAN supercell at one k-point, searched from several starting structures in PBEsol, relaxed in VASP, given its energies by single points in our DFT code, corrected for its size, and set against HSE06's band edges", "program": "VASP 6.6.1 for the supercells' structures, with our DFT code for their energies, our DFT code for the band edges and the permittivity, and pydefect 0.10.1 for the correction", "known_error": "Twenty donors' levels were 0.15 eV from measured ones on average, but the seven deeper than 0.1 eV were 0.4 off and the worst 1.4; formation energies were 0.5 eV off for Schottky and Frenkel pairs, nearly all in halides, and a like calculation of neutral oxygen vacancies was 0.8 eV off. All those tests but the oxygen vacancies' had VASP's energies for the supercells, and not our DFT code's. The cells weren't relaxed again in our DFT code, which would usually change the energies only slightly. A capture's relaxation and emission peak are more sensitive to that."}, "notes": ["Charges from +1 to −1 were calculated, in a supercell of 60 atoms whose images lie 9.5 Å apart. There, at one mean-value k-point, away from Γ, VASP relaxed eight defect structures with PBEsol, and then, with r²SCAN, the best at each charge that the defect held. A relaxation stops, often at its first step in the second functional, once it is predicted to gain under 4 meV more in the first or 8 meV in the second, and that gain is counted. One that runs out of steps may have up to 50 meV left. The size correction (after Kumagai and Oba) uses a static permittivity of 15 to 26 by axis.", "The remaining notes are on the crystal's structure and ground state.", "The gap in r²SCAN is typically 20 to 30% too narrow, by our tests."], "caution": "Some of these results are doubtful; see the notes after them.", "structure": {"cell": {"a": 4.984, "c": 10.442}, "sites": [["Hf", "2a", 0, 0, 0], ["Hf", "4d", 0, 0.5, 0.25], ["Ge", "2b", 0, 0, 0.5], ["O", "8i", 0.1966, 0.1966, 0.1599], ["O", "8i", 0.2148, 0.2148, 0.4113]], "relaxed_in": "r²SCAN", "starting_structure": "a calculated one from the Materials Project"}, "values": {"host_band_gap_eV": 6.38, "stable_charges": [1, -1], "transition_levels": [{"charges": "+1/-1", "above_valence_band_eV": 4.11, "below_conduction_band_eV": 2.27}], "formation_energy_with_fermi_level_at_valence_band_top_eV": {"+1": -2.02, "0": 2.25, "-1": 6.2}, "formation_energy_with_fermi_level_in_mid_gap_eV": 1.17, "growth_for_these_energies": {"favours_the_defect": "most", "chemical_potentials_from_elements_at_0_K_eV": {"Sb": -0.57, "Ge": -1.64}, "in_equilibrium_with": ["the phases into which the crystal would decompose, in its place", "solid HfO₂ from the Materials Project", "solid SbO₂ from the Materials Project"]}, "capture_of_a_carrier": {"charge_before": -1, "captures": "hole", "zero_phonon_line_eV": 3.95, "relaxation_energy_eV": 1.15, "mean_phonon_energy_meV": 68, "huang_rhys_factor": null, "classical_barrier_to_nonradiative_capture_eV": null, "emission_peak_if_radiative_eV": 2.8, "emission_width_at_300_K_eV": 0.71}}, "ground_state": {"method": "r²SCAN", "program": "our DFT code", "energy_above_hull_meV_per_atom": 12, "magnetic_order": "none"}, "notes_on_the_results": {"notes": ["Aligned by the mean electrostatic potential, HSE06's valence-band top lies 0.73 eV below r²SCAN's, and its conduction-band bottom 0.47 eV above r²SCAN's, whose gap is 5.18 eV with the supercell's settings. These values leave out spin–orbit coupling, which narrows the ground state's gap by 0.04 eV. Unless it is said below, a deep level stays put while those edges move, so its depth changes by that edge's shift.", "The formation energies and levels are from single points in our DFT code with r²SCAN, at the same k-point, on the structures that VASP relaxed: the perfect cell's and the defect's at charges of +1, 0 and −1. The elements' energies are our DFT code's too, as the chemical potentials are. The structures, the spins, the orbitals that decide which states count and the relaxation that follows a capture are VASP's. So are r²SCAN's own gap and band edges above, and the energy by which the perfect crystal traps a carrier, which therefore compares only roughly with the energies here.", "The level (+1/−1) takes more than one electron at once (negative U), and there the charge 0 lies 0.16 eV higher.", "At a charge of +1, it has 4 O at 1.90 Å, where Ge had 4 O at 1.77 Å. At a charge of −1, it has 5 O at 2.12 to 2.58 Å, where Ge had 5 O at 1.77 to 2.71 Å.", "These energies put the crystal 12 meV per atom above its competing phases of other formulas, which is within the functional's error, so it is taken as level with them, which narrows the chemical potentials' range or fixes them.", "At a charge of −1 the defect can capture a hole from the valence-band top, which frees 3.95 eV. The atoms then move, by 2.0 amu^½ Å in mass-weighted distance, and give 1.15 eV to phonons, so the emission peaks at 2.80 eV. Of that relaxation, 0.38 eV is the correction for the cell's size, mostly for the ions' polarisation beyond it. The motion and its forces are only those within the cell. By the forces that set off that motion, the phonons' mean energy is 68 meV. That makes the band 0.66 eV wide at half its height in the cold, and 0.71 eV at 300 K. The classical barrier to capture and the Huang–Rhys factor are too sensitive to the small forces that were left on the initial structure to be given. Any error in HSE06's gap passes into these energies. This capture is at the level (0/−1), 3.95 eV above the valence-band top and 2.44 eV below the conduction-band bottom. That isn't among the levels above, since the state at a charge of 0 misses being stable by 0.16 eV where it comes nearest. In that state, with one unpaired electron and 85% of the atoms' spin on one Sb and four O, it has 4 O at 2.00 Å, where Ge had 4 O at 1.77 Å. Stiff modes rule the phonons' mean energy, so a Huang–Rhys factor made from it would be a lower bound. The hole is taken from its band's edge, though by this method it first traps itself in this crystal, by 0.49 eV, which would lower the zero-phonon line by as much. In our tests in GaN, this method's emission peaks were 0.15 to 0.9 eV too low.", "O₂ is taken as no richer than at 1000 K and 1 bar, and all else is at 0 K. With the Fermi level less than 2.02 eV above the valence-band top, or less than 0.18 eV below the conduction-band bottom, its energy is below zero, so it would form until it had pushed the Fermi level back.", "Only the nearest neighbours are listed, so longer bonds may be left out. HSE06 often makes so wide a gap too narrow, by a few tenths of an eV or, in the widest, by over 2 eV, so levels may lie further from one edge or both than is given, and one just inside the true gap may be missed. The edges' error also passes into the formation energies of charged states, and of those with a shallow or localised carrier."]}, "run_times": {"this_property": ["Our DFT code, HSE06 single point with band energies (12 atoms, 75 k-points, bands at 6 k-points): 70 s on 16 vCPUs (AMD EPYC).", "Our DFT code, r²SCAN single point with band energies (12 atoms, 147 k-points, bands at 4 k-points): 12 s on 4 vCPUs (Intel Xeon Platinum 8259CL).", "Our DFT code, r²SCAN DFPT Γ-point phonons, permittivity and Born charges with their ground state (12 atoms, 75 k-points, further k-points of its own for the field's response): 65 s on 4 vCPUs (Intel Xeon 6975P-C).", "pydefect, finite-size charge corrections, 8 runs: 2 to 3 s each on 4 vCPUs (AMD EPYC), summing to 22 s.", "Our DFT code, r²SCAN single point, 4 runs (60 atoms, 1 k-point): from 23 s (charged cell) to 45 s (spin-polarised) on 4 vCPUs (Intel Xeon), summing to 2.4 min.", "Its runs, timed or not, include those on the perfect crystal, and any on an element, but not those behind its hull of competing phases."]}}